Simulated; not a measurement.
{"formula": "Rh2AuSn2", "space_group": "P4/mbm", "property": "orbital make-up of the electronic states", "method": {"name": "r²SCAN, with Löwdin's projections of the states", "program": "our DFT code", "known_error": "In our tests on 61 crystals, our DFT code and VASP agreed within 0.05 eV on a centre and 1 point on a share nine times in ten, but another choice of orbitals often changes a share by 10 to 60% of itself, and typically moves a centre by 0.1 eV, or by 0.3 for an early metal's d and 0.7 for a metal's p."}, "notes": ["Our DFT code projects the states on free atoms' orbitals, made orthogonal by Löwdin's method, and our own script averages over energy, so counts and shares are approximate.", "A shell's centre is the mean energy of the middle 80% of its filled states, over all its element's atoms, and its marks are the means around their 10% and 90% points. Its count includes its share of the bonds, so a formally empty shell has one too.", "Energies are from the Fermi level, and states are counted down to −12 eV, or −17 for Sn 5s and Sn 5p. A shell may have gaps between its marks, so its centre is a mean and needn't be a level. Weight in a distant band can pull a mark far out, and the centre too.", "Densities of states are of both spins, and are converged to about 5%, except beside narrow peaks and in dips. Those at the Fermi level are averaged over about 0.1 eV, so beside a steep edge they take in its tail.", "The rest of the states lies in shells that aren't named, such as most elements' outer s, or in no orbital, as between the atoms. Most metals' empty p shells aren't projected on, so their neighbours' counts and shares take in part of that weight.", "These states are calculated without spin–orbit coupling, which would split Au 5d and Sn 5p."], "values": {"filled_shells": {"Rh 4d": {"electrons_per_atom": 8.5, "centre_eV": -2.72, "lower_mark_eV": -5.1, "upper_mark_eV": -1.2}, "Au 5d": {"electrons_per_atom": 9.7, "centre_eV": -4.22, "lower_mark_eV": -5.4, "upper_mark_eV": -2.4}, "Sn 5s": {"electrons_per_atom": 1.3, "centre_eV": -8.39, "lower_mark_eV": -10.4, "upper_mark_eV": -3.9}, "Sn 5p": {"electrons_per_atom": 2.6, "centre_eV": -4.1, "lower_mark_eV": -7.5, "upper_mark_eV": -1.0}}, "states_at_the_fermi_level_per_eV_per_atom": 0.49, "mean_states_per_eV_per_atom_in_ranges_from_the_fermi_level": {"−1.5 to 0 eV": 0.51, "−0.3 to 0 eV": 0.43, "0 to 0.3 eV": 0.38, "0 to 1.5 eV": 0.32}, "shares_at_the_fermi_level_percent": {"Rh 4d": 61, "Sn 5p": 21, "Sn 5s": 3, "Au 5d": 3, "the rest": 11}, "states_at_the_fermi_level_per_eV_per_atom_of_its_element": {"Rh 4d": 0.75, "Au 5d": 0.077, "Sn 5s": 0.039, "Sn 5p": 0.26}}, "structure": {"cell": {"a": 7.469, "c": 3.153}, "sites": [["Rh", "4g", 0.1414, 0.6414, 0], ["Au", "2a", 0, 0, 0], ["Sn", "4h", 0.3426, 0.8426, 0.5]], "relaxed_in": "r²SCAN", "starting_structure": "a calculated one from the Alexandria database"}, "ground_state": {"method": "r²SCAN", "program": "our DFT code", "energy_above_hull_meV_per_atom": 61, "magnetic_order": "none"}, "notes_on_the_results": {"notes": ["Within 1.5 eV of the Fermi level the density of states, per eV and atom and averaged over about 0.1 eV, is highest (1.16) at the lower end of that range. Within 1.5 eV of the Fermi level it is lowest (0.20) at +0.55 eV."]}, "run_times": {"this_property": ["Our DFT code, r²SCAN single point with density of states (10 atoms, 275 k-points, 1,701-point k-mesh for the density of states): 21 s on 16 vCPUs (AMD EPYC)."]}}